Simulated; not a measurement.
{"film": "amorphous In–Zn oxide (In:Zn = 1:2)", "defect": "an oxygen vacancy", "series": "Oxygen vacancies in amorphous In–Zn oxide (In:Zn = 1:2), from site to site", "method": "Plane-wave PAW DFT in our DFT code, at the one k-point (¼, ¼, ¼) and at the film's own fixed lattice. r²SCAN found the structures, with the middle of a smooth cutoff at 330 eV in the searches and then at 540 eV. HSE06, DD-PBE0 and HISS are single points at those structures, at 510 eV. DD-PBE0 has 1/ε∞ = 0.249 of exact exchange, by the film's calculated ε∞, and HISS is a double range-separated hybrid. An even number of electrons was relaxed without spin, and then tested for a lower magnetic state in r²SCAN, but in the hybrids only at saddles with a narrow gap. \"HSE06, relaxed\" is no single point, but has each structure converged again in HSE06. At each charge DFT relaxed starting structures about the site, and for a full shell that stayed there a learned potential proposed more. The lowest form at the site was taken, which needn't be the lowest in the cell. Where hops were searched, it then settled, step by step, into any lower minimum that it reaches with its electrons kept, either over less than 0.2 eV or, if that minimum is no hop away, by a way no higher than its lowest hop. Values are for the settled form unless they say otherwise. A vacancy lies at that O site of the perfect film which is left over when all O are matched to those by the least movement, so it can move while trapped electrons stay on some of the same metals. An ionised one often settles at another site, and its main level then includes that move. Annealing, which wasn't done, would let an ionised one find lower sites and the glass close up further about it, and so raise its levels. A formation energy has the Fermi level at the conduction edge, counts O from ½O₂ and H from ½H₂ at rest, and has Kumagai and Oba's correction for a charge's images. A level (q/q′) is the Fermi level at which those charges tie. Levels are counted from the same method's conduction edge in the perfect cell, with its atoms at rest, so a negative one is in the gap and a positive one in the band. That edge is at Γ, from a 2×2×2 mesh. Electrons that spread over more than a quarter of the atoms are the band's, and give no value. Atoms' shares and charges, lengths and harmonic wavenumbers are r²SCAN's. A free energy adds the ideal gas and three modes for each atom that comes or goes, and no other change in the film's vibrations or edges. To see whether the glass itself had relaxed, each full shell's form was undone, with any missing O put back in the best of up to 25 holes. A form one hop away wasn't, and may include such a gain. It's the end of one of the lowest few hops, and others may end lower. In, Ga and Zn count as bonded to O within 2.65, 2.35 and 2.5 Å, and to H within 2.45, 2.2 and 2.25. A bond to O is broken or made if it passes that by 0.15 Å on both sides. Coordinates are in Å from the O, the vacant site, the H or the middle of two H.", "film's_making": "The film is modelled by 7 cubic, periodic and stoichiometric cells of 156 atoms, with no surface and no hydrogen of their own. A learned potential cooled each from a melt, at 10 K/ps from 1,900 to 700 K, at no pressure. 1 more of this film's cells was dropped for beginning to crystallise. r²SCAN relaxed the cells to zero pressure, though a cube keeps a shear stress of about 1 GPa, and aged them: it put a vacancy (neutral, and +2) or a proton at each O, or a hydride beside each metal atom, relaxed, undid that and relaxed again, and kept any form that was over 0.04 eV lower with no O–O or metal–metal bond. A wider search can still find lower ones. A sputtered or ALD film isn't made so, and its structure may differ.", "known_errors": "At 34 sites r²SCAN's search was repeated with twice the effort and another seed. Of their 60 forms, 49 kept their energy within 0.05 eV. Seven came out lower, by up to 0.4 eV (about 30% of r²SCAN's gap), and four higher, by up to 0.75. Forms in five compositions were relaxed again in cells eight times as large, in r²SCAN at the lower cutoff and with no new search. Some bare vacancies then gave their electrons to the band, and fell by 0.4 to 1.5 eV (30% of r²SCAN's gap or more), so the small cell can hold forms that a film wouldn't. They were all three neutral ones whose filled level lay within 0.3 eV of the conduction edge, three of 13 from there to 0.7, and seven of nine at +1 within 0.6, but none of 13 deeper forms. With electrons kept at the defect, 39 levels moved by 0.05 eV (root mean square; 4% of that gap), and 81 formation energies by 0.06, but 20 others, in which more than five atoms move over 0.5 Å, by 0.18 (15%). At the same structures, 16 r²SCAN levels differed in VASP by 0.04 eV, and 40 formation energies by 0.07 (root mean squares; 3 and 5% of the gap). From each method's conduction edge, 29 levels lay on average 0.57 eV higher in r²SCAN than in the RPA with G₀W₀'s edge, and 0.40 higher in HSE06 (19 and 14% of G₀W₀'s gap). DD-PBE0's and HISS's differed from the RPA's by 2 and 5% of it (root mean squares), though their gaps are 17% wider. Where the ionised vacancy barely stays at its site, how far it settles depends on the search. ", "lab_check": "We found no measured thermodynamic level or formation energy of this defect in an amorphous film, so those and their trends with composition are unchecked. In crystalline ZnO, each method makes the vacancy deep, with no stable +1 charge, as is observed. Its filled level's depth there was 32% (1.0 eV) less than its absorption peak's energy in HSE06, which misses our bar of 0.8 eV, and 9 to 11% less in DD-PBE0 and HISS. With no bar set, 53 neutral vacancies' filled levels in amorphous InGaZnO₄ were compared with the mean optical depths of states in two sorts of transistor, which were put down to vacancies only by comparison with DFT. On average HSE06's were 17 and 31% too shallow, DD-PBE0's 36 and 13% too deep, and HISS's within 15%. HSE06's gap of amorphous InGaZnO₄ is 21% under measured ones, and DD-PBE0's and HISS's are 8 to 9% over.", "cell": {"atoms": "In24 Zn48 O84", "side_Å": 12.44, "film's_density_g/cm³": 6.17}, "site": "cell 7, site 103 (In3Zn2), an O that was chosen at random, apart from its cell's others", "that_O_in_the_perfect_film": {"its_metals_(and_how_many_O_each_has)": "Zn at 1.95 Å (4 O), In at 2.15 Å (6 O), In at 2.23 Å (6 O), Zn at 2.46 Å (5 O), In at 2.48 Å (6 O)", "Bader_charge_e": -1.3, "electron's_potential_energy_over_the_mean_at_O_eV": 0.1, "atoms_within_3.5_Å_xyz": "O 0.00 0.00 0.00; Zn 1.52 -1.02 0.68; In 0.08 0.38 -2.12; In 0.10 2.13 0.67; Zn -0.37 -0.70 2.33; In -2.47 -0.24 -0.07; O 0.19 1.19 2.57; O 0.40 2.47 -1.41; O -2.10 0.18 -2.04; O 0.43 -2.36 1.70; O -2.11 1.99 0.60; O 2.35 2.02 0.51; O -2.30 -0.59 2.06; O -2.04 -2.38 -0.57; O 2.65 -1.99 -0.48; O 2.18 0.25 -2.65; O -0.19 -1.47 -3.12"}, "cell's_gap_eV": {"r²SCAN": 0.93, "HSE06": 2.03, "DD-PBE0": 2.71, "HISS": 2.93, "HSE06, relaxed": 2.07}, "calculated_static_permittivity_in_the_correction": 14.1, "charges": [{"charge": "+2", "starting_structures": "30, of which 1 went to another place or bonding", "has_settled_at_another_O_site": {"its_metals_(and_how_many_O_each_has)": "Zn at 1.92 Å (4 O), Zn at 1.96 Å (4 O), In at 2.05 Å (5 O), In at 2.40 Å (6 O)", "Bader_charge_e": -1.28, "electron's_potential_energy_over_the_mean_at_O_eV": 0.24}, "from_the_chosen_site_Å": 4.93, "film's_change": {"furthest_move": "O by 2.54 Å", "move_over_0.5_Å": "3 O", "bonds_broken": "2 In–O and 3 Zn–O", "bonds_made": "4 In–O and 2 Zn–O"}, "atoms_within_3.5_Å_xyz": "O -0.52 0.50 1.39; O 1.27 -0.59 -0.92; Zn -0.59 -1.10 -1.42; In 1.07 -1.22 1.08; Zn 1.15 1.48 -0.66; O -0.58 1.95 -1.35; In -1.93 1.52 0.14; O -2.31 -0.42 -0.97; Zn 0.83 1.79 2.27; O 2.39 0.12 1.85; Zn -1.46 -0.69 2.69; O -0.20 -2.20 2.37; O 1.43 2.89 0.70; O -0.26 -0.55 -3.29", "formation_energy_eV": {"r²SCAN": 1.67, "HSE06": 1.93, "DD-PBE0": 2.55, "HISS": 3.07, "HSE06, relaxed": 1.97}, "of_which_the_images'_correction_in_r²SCAN_eV": 0.39, "formation_energy_at_the_chosen_site,_before_it_settles_eV": {"r²SCAN": 1.76, "HSE06": 1.85, "DD-PBE0": 2.46, "HISS": 2.78, "HSE06, relaxed": 1.89}}, {"charge": "+1", "starting_structures": "5, of which 4 gave electrons to the conduction band", "trapped_electrons": {"of_the_highest_filled_level": "Zn with 3 O has 21% (and gains 0.32 e), In with 5 O has 13% (and gains 0.26 e)", "closest_of_those_metals": "Zn–In at 3.25 Å, against 3.44 in the perfect film"}, "film's_change": {"furthest_move": "Zn by 1.35 Å", "move_over_0.5_Å": "1 Zn and 1 O", "bonds_broken": "1 In–O and 1 Zn–O", "bonds_made": "1 Zn–O"}, "trapped_electrons'_Kohn–Sham_level_eV": {"r²SCAN": -0.39, "HSE06": -0.89, "DD-PBE0": -1.53, "HISS": -1.42, "HSE06, relaxed": -0.83}, "formation_energy_eV": {"r²SCAN": 3.84, "HSE06": 3.83, "DD-PBE0": 4.15, "HISS": 4.61, "HSE06, relaxed": 3.81}, "of_which_the_images'_correction_in_r²SCAN_eV": 0.12}, {"charge": "0", "starting_structures": "40, of which 9 gave electrons to the conduction band", "trapped_electrons": {"of_the_highest_filled_level": "Zn with 3 O has 20% (and gains 0.51 e), In with 5 O has 15% (and gains 0.53 e)", "closest_of_those_metals": "Zn–In at 2.74 Å, against 3.44 in the perfect film"}, "film's_change": {"furthest_move": "Zn by 1.35 Å", "move_over_0.5_Å": "1 Zn and 2 O", "bonds_broken": "1 In–O and 1 Zn–O", "bonds_made": "1 Zn–O"}, "atoms_within_3.5_Å_xyz": "Zn 1.31 -0.88 0.30; In 0.15 0.23 -1.93; In 0.18 2.27 0.71; Zn -0.33 -0.72 2.29; In -2.70 -0.28 -0.08; O 0.28 1.15 2.48; O 0.42 -2.31 1.53; O 0.36 2.46 -1.39; O -2.07 0.19 -1.96; O -2.01 1.98 0.58; O -2.27 -0.63 1.99; O 2.35 2.13 0.38; O -2.12 -2.36 -0.61; O 2.76 -0.45 1.65; O 2.60 -2.00 -0.57; O -0.19 -1.51 -3.15", "trapped_electrons'_Kohn–Sham_level_eV": {"r²SCAN": -0.33, "HSE06": -0.85, "DD-PBE0": -1.48, "HISS": -1.32, "HSE06, relaxed": -0.88}, "formation_energy_eV": {"r²SCAN": 3.79, "HSE06": 3.56, "DD-PBE0": 3.58, "HISS": 4.06, "HSE06, relaxed": 3.53}}], "level_(+2/0)_from_the_conduction_edge_eV": {"r²SCAN": 1.06, "HSE06": 0.81, "DD-PBE0": 0.52, "HISS": 0.5, "HSE06, relaxed": 0.78}, "stable_charge_at_the_conduction_edge,_before_any_hop": {"r²SCAN": "+2", "HSE06": "+2", "DD-PBE0": "+2", "HISS": "+2", "HSE06, relaxed": "+2"}, "those_methods_agree_on_it": true, "levels_with_every_charge_at_the_chosen_site_eV": {"(+2/0)": {"r²SCAN": 1.02, "HSE06": 0.86, "DD-PBE0": 0.56, "HISS": 0.64, "HSE06, relaxed": 0.82}, "(+2/+1)": {"r²SCAN": 2.09, "HSE06": 1.98, "DD-PBE0": 1.69, "HISS": 1.82, "HSE06, relaxed": 1.92}, "(+1/0)": {"r²SCAN": -0.05, "HSE06": -0.27, "DD-PBE0": -0.57, "HISS": -0.55, "HSE06, relaxed": -0.28}}, "correlation_energy_U_there,_the_second_electron's_level_less_the_first's_eV": {"r²SCAN": -2.14, "HSE06": -2.25, "DD-PBE0": -2.25, "HISS": -2.37, "HSE06, relaxed": -2.2}, "notes": ["At charge +1, in r²SCAN, the highest filled level lies over the conduction edge or within 0.6 eV of it, so in a larger cell the band may take its electrons.", "At charge 0, r²SCAN's search found a way under 0.2 eV high on which it gives electrons to the conduction band.", "At charge 0, the film doesn't go back once the defect is undone, but in r²SCAN stays 0.17 eV over where it began."], "note_on_the_runs": "A run of rough relaxations has up to four, with the time of all and the steps of the longest.", "run_times": ["rough r²SCAN relaxations of a search, in our DFT code, 37 runs (155 to 156 atoms): 49 to 651 s each on 8 vCPUs (AMD EPYC, Intel Xeon).", "relaxations with a learned potential, and not DFT, 2 runs (155 atoms): 5 to 8 s each on one shared H100.", "r²SCAN relaxation and single point, in our DFT code, 5 runs (155 to 156 atoms): 126 to 237 s each on 8 vCPUs (AMD EPYC).", "single points in HSE06, DD-PBE0, HISS, with the search for lower states, in our DFT code, 5 runs (155 to 156 atoms): 33 to 83 s each on one H200.", "HSE06 relaxation and single point, in our DFT code, 5 runs (155 to 156 atoms): 18 to 40 s each on one H200.", "rough r²SCAN relaxations of a search, in our DFT code, 2 runs (155 atoms): 203 to 213 s each on 4 vCPUs (AMD EPYC).", "the molecule O₂ in each method, in our DFT code (2 atoms): 65 s on one H200.", "r²SCAN force constants by finite differences, in our DFT code (156 atoms): 126 s on 8 vCPUs (AMD EPYC).", "rough r²SCAN relaxations of a search, in our DFT code (156 atoms): 7 s on one H200.", "r²SCAN relaxation and single point, in our DFT code (156 atoms): 11 s on one H200.", "single points in r²SCAN, HSE06, DD-PBE0, HISS, with the search for lower states, in our DFT code (156 atoms): 95 s on one H200.", "single points in HSE06, with the search for lower states, in our DFT code (156 atoms): 31 s on one H200."]}